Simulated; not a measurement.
{"pair": "H–Al", "atomic_numbers": [1, 13], "series": ["Short-range repulsion between H and another atom", "Short-range repulsion between Al and another atom"], "about": "The energy of two neutral atoms as they're pushed together, over that of the separate atoms in the same method. It sets how an ion scatters and slows in plasma etching, sputtering and implantation. Each value is that of the lowest electronic state found with the nuclei at rest. A real collision can be too fast to stay in that state, and can eject electrons, and in a solid the neighbours change the last few eV.", "method": "All-electron calculations in PySCF, spin-unrestricted, with scalar relativity (spin-free X2C), Gaussian nuclei, density fitting and no spin–orbit coupling. The basis is Dyall's uncontracted all-electron triple-zeta one, to which we added even-tempered diffuse functions, and d and f functions in its gaps. It has no counterpoise correction. Of the functionals, r²SCAN is the main one, and only ωB97M-V has a term for dispersion.", "search": "At each distance r²SCAN searched the spins and the numbers of filled σ, π, δ and φ orbitals, in the like double-zeta basis, with real orbitals and the symmetry C2v. It moved one electron at a time, tried the neighbouring distances' configurations and orbitals, and tried opposite spins on the two atoms. The other methods ranked up to twelve of its configurations within 2 eV of its lowest, in that basis. Its own lowest few and each of theirs were then run in the triple-zeta basis, where each method gives its lowest. They all start from r²SCAN's orbitals, so they can miss a state that it puts higher or lacks, as where Hartree–Fock would part the two spins further, or slide into another of the same symmetry. No solution's stability was tested, so one may be a saddle point, and too high. For each free atom, up to eight within 2 eV were run in every method. A d-block atom was also run from every high-spin filling of its s and d orbitals, and of their hybrids. Under about 100 eV, Hartree–Fock then made a like search of its own for the pair, and gives the lower of its two results. MP2 and CCSD(T) weren't run on that search's states.", "correlated_methods": "CCSD(T) is unrestricted MP2 in the triple-zeta basis, plus the difference between CCSD(T) and MP2 in the double-zeta one, without its highest empty orbitals. For the pair it's the lowest over the configurations that are lowest in r²SCAN, ωB97M-V or MP2. A run with an amplitude over 0.6 has broken down, and isn't counted, for the pair or for an atom. CCSD(T) also needs the same Hartree–Fock determinant in both bases. So under 100 eV it isn't given where a jump in the difference between their MP2 correlation energies suggests otherwise, as at about 0.2% of points. MP2 and CCSD(T) correlate all 14 electrons.", "formulas": "ZBL, Kr–C and Molière aren't calculations of this pair. They're the general screened Coulomb formulas that simulators of sputtering and implantation use, with the last two on Firsov's screening length, as in SDTrimSP's manual (Mutzke et al., report IPP 2019-02).", "numerical_checks": "A sample of 89 pairs was searched again, about twice as widely. Atoms with open d shells are the hardest to search, and there is one such atom in 39 of those pairs, and two in 14. Of the sample's 1845 distances, the second search was over 0.05 eV lower at 5 (at worst by 0.08 eV, for Mg–La at 2.2 Å, or 4% of its energy of 2.11 eV), and the first at 4 (at worst by 0.12 eV, for Br–Zr at 2 Å, or 7.1% of its energy of -1.67 eV). At 24 test geometries of 12 pairs, a much finer grid, exact integrals on the same density, and dropping fewer nearly dependent functions each moved r²SCAN's repulsion by at most 0.004 eV, and at most 0.7%.", "lab_check": "This sort of pair hasn't been checked against measurements, which we have only for pairs of noble gases. Pairs of noble gases missed our check against 26 curves of 14 pairs, which were fitted to the scattering of fast beams between 1954 and 1974, and mostly come from one review (Leonas, Sov. Phys. Usp. 15, 266 (1973)). At the middles of those curves, from 0.4 to 78 eV, r²SCAN's closest approach is off by a mean 5.4% (the mark was 5%, the signed mean is +3.7% and the worst 13%), CCSD(T)'s by 5.4% and the ZBL formula's by 9.7%. In its changes between pairs, of a mean 0.61 Å, r²SCAN is off by 21% (the mark was a third), with the right sign in 219 of the 222 over 0.1 Å.", "free_atoms_in_r²SCAN": {"H": {"spin": 1, "highest_filled_level_eV": -8.03}, "Al": {"spin": 1, "highest_filled_level_eV": -3.33}}, "energies_eV": [{"distance_Å": 0.05, "r²SCAN": 2740.9, "LDA": 2741.8, "PBE0": 2741.3, "ωB97M-V": 2741.2, "Hartree–Fock": 2742.0, "MP2": 2741.2, "CCSD(T)": 2741.1, "ZBL": 2730.3, "Kr–C": 2840.4, "Molière": 2707.4}, {"distance_Å": 0.07, "r²SCAN": 1768.6, "LDA": 1769.1, "PBE0": 1769.0, "ωB97M-V": 1769.1, "Hartree–Fock": 1769.7, "MP2": 1769.0, "CCSD(T)": 1768.9, "ZBL": 1748.2, "Kr–C": 1834.4, "Molière": 1744.5}, {"distance_Å": 0.1, "r²SCAN": 1072.2, "LDA": 1072.4, "PBE0": 1072.4, "ωB97M-V": 1072.7, "Hartree–Fock": 1073.2, "MP2": 1072.5, "CCSD(T)": 1072.4, "ZBL": 1052.1, "Kr–C": 1114.2, "Molière": 1060.8}, {"distance_Å": 0.125, "r²SCAN": 761.8, "LDA": 762.0, "PBE0": 762.1, "ωB97M-V": 762.3, "Hartree–Fock": 762.8, "MP2": 762.1, "CCSD(T)": 762.0, "ZBL": 748.9, "Kr–C": 798.0, "Molière": 761.3}, {"distance_Å": 0.15, "r²SCAN": 563.8, "LDA": 564.0, "PBE0": 564.1, "ωB97M-V": 564.2, "Hartree–Fock": 564.7, "MP2": 564.0, "CCSD(T)": 563.9, "ZBL": 558.8, "Kr–C": 599.0, "Molière": 572.4}, {"distance_Å": 0.2, "r²SCAN": 335.3, "LDA": 335.5, "PBE0": 335.5, "ωB97M-V": 335.5, "Hartree–Fock": 335.9, "MP2": 335.4, "CCSD(T)": 335.3, "ZBL": 340.8, "Kr–C": 370.2, "Molière": 354.6}, {"distance_Å": 0.25, "r²SCAN": 216.4, "LDA": 216.4, "PBE0": 216.5, "ωB97M-V": 216.5, "Hartree–Fock": 217.0, "MP2": 216.4, "CCSD(T)": 216.3, "ZBL": 224.8, "Kr–C": 248.1, "Molière": 238.2}, {"distance_Å": 0.3, "r²SCAN": 149.1, "LDA": 148.9, "PBE0": 149.1, "ωB97M-V": 149.2, "Hartree–Fock": 149.7, "MP2": 149.1, "CCSD(T)": 149.0, "ZBL": 156.0, "Kr–C": 175.4, "Molière": 169.2}, {"distance_Å": 0.35, "r²SCAN": 108.4, "LDA": 108.1, "PBE0": 108.5, "ωB97M-V": 108.5, "Hartree–Fock": 109.1, "MP2": 108.5, "CCSD(T)": 108.4, "ZBL": 112.3, "Kr–C": 128.8, "Molière": 125.3}, {"distance_Å": 0.4, "r²SCAN": 82.28, "LDA": 81.88, "PBE0": 82.33, "ωB97M-V": 82.37, "Hartree–Fock": 83.06, "MP2": 82.38, "CCSD(T)": 82.3, "ZBL": 83.17, "Kr–C": 97.24, "Molière": 95.71}, {"distance_Å": 0.45, "r²SCAN": 64.4, "LDA": 63.92, "PBE0": 64.47, "ωB97M-V": 64.52, "Hartree–Fock": 65.28, "MP2": 64.56, "CCSD(T)": 64.49, "ZBL": 62.97, "Kr–C": 75.04, "Molière": 74.99}, {"distance_Å": 0.5, "r²SCAN": 51.37, "LDA": 50.86, "PBE0": 51.46, "ωB97M-V": 51.36, "Hartree–Fock": 52.31, "MP2": 51.59, "CCSD(T)": 51.38, "ZBL": 48.58, "Kr–C": 58.92, "Molière": 59.96}, {"distance_Å": 0.6, "r²SCAN": 33.18, "LDA": 32.42, "PBE0": 33.15, "ωB97M-V": 32.86, "Hartree–Fock": 34.24, "MP2": 33.16, "CCSD(T)": 32.93, "ZBL": 30.23, "Kr–C": 37.82, "Molière": 40.14}, {"distance_Å": 0.7, "r²SCAN": 20.88, "LDA": 20.26, "PBE0": 20.87, "ωB97M-V": 20.57, "Hartree–Fock": 21.97, "MP2": 20.84, "CCSD(T)": 20.63, "ZBL": 19.73, "Kr–C": 25.3, "Molière": 28.09}, {"distance_Å": 0.8, "r²SCAN": 12.51, "LDA": 12.02, "PBE0": 12.53, "ωB97M-V": 12.22, "Hartree–Fock": 13.49, "MP2": 12.46, "CCSD(T)": 12.26, "ZBL": 13.35, "Kr–C": 17.48, "Molière": 20.28}, {"distance_Å": 0.9, "r²SCAN": 6.874, "LDA": 6.473, "PBE0": 6.906, "ωB97M-V": 6.596, "Hartree–Fock": 7.761, "MP2": 6.805, "CCSD(T)": 6.613, "ZBL": 9.294, "Kr–C": 12.39, "Molière": 14.96}, {"distance_Å": 1.0, "r²SCAN": 3.116, "LDA": 2.773, "PBE0": 3.157, "ωB97M-V": 2.853, "Hartree–Fock": 3.935, "MP2": 3.044, "CCSD(T)": 2.859, "ZBL": 6.622, "Kr–C": 8.977, "Molière": 11.22}, {"distance_Å": 1.1, "r²SCAN": 0.645, "LDA": 0.335, "PBE0": 0.691, "ωB97M-V": 0.397, "Hartree–Fock": 1.42, "MP2": 0.577, "CCSD(T)": 0.398, "ZBL": 4.808, "Kr–C": 6.621, "Molière": 8.514}, {"distance_Å": 1.2, "r²SCAN": -0.949, "LDA": -1.245, "PBE0": -0.903, "ωB97M-V": -1.186, "Hartree–Fock": -0.204, "MP2": -1.009, "CCSD(T)": -1.185, "ZBL": 3.545, "Kr–C": 4.959, "Molière": 6.525}, {"distance_Å": 1.3, "r²SCAN": -1.949, "LDA": -2.243, "PBE0": -1.904, "ωB97M-V": -2.176, "Hartree–Fock": -1.219, "MP2": -1.996, "CCSD(T)": -2.171, "ZBL": 2.649, "Kr–C": 3.763, "Molière": 5.039}], "closest_approach": {"about": "The turning point of a head-on collision with that energy in the centre-of-mass frame, by interpolating each method's energies.", "values": [{"energy_eV": 1, "distance_Å": {"r²SCAN": 1.083, "LDA": 1.068, "PBE0": 1.085, "ωB97M-V": 1.071, "Hartree–Fock": 1.122, "MP2": 1.079, "CCSD(T)": 1.071, "ZBL": 1.664, "Kr–C": 1.837, "Molière": 1.975}, "formulas'_errors_in_%_of_r²SCAN's_distance": {"ZBL": 53.7, "Kr–C": 69.7, "Molière": 82.5}, "of_the_methods_but_Hartree–Fock": {"spread_in_%_of_r²SCAN's_distance": 1.5, "against_ZBL": "all stop the atoms closer together"}}, {"energy_eV": 3, "distance_Å": {"r²SCAN": 1.004, "LDA": 0.992, "PBE0": 1.005, "ωB97M-V": 0.995, "Hartree–Fock": 1.032, "MP2": 1.001, "CCSD(T)": 0.995, "ZBL": 1.257, "Kr–C": 1.385, "Molière": 1.508}, "formulas'_errors_in_%_of_r²SCAN's_distance": {"ZBL": 25.2, "Kr–C": 38.0, "Molière": 50.2}, "of_the_methods_but_Hartree–Fock": {"spread_in_%_of_r²SCAN's_distance": 1.3, "against_ZBL": "all stop the atoms closer together"}}, {"energy_eV": 10, "distance_Å": {"r²SCAN": 0.84, "LDA": 0.832, "PBE0": 0.84, "ωB97M-V": 0.835, "Hartree–Fock": 0.856, "MP2": 0.839, "CCSD(T)": 0.835, "ZBL": 0.879, "Kr–C": 0.966, "Molière": 1.041}, "formulas'_errors_in_%_of_r²SCAN's_distance": {"ZBL": 4.7, "Kr–C": 15.0, "Molière": 24.0}, "of_the_methods_but_Hartree–Fock": {"spread_in_%_of_r²SCAN's_distance": 1.0, "against_ZBL": "all stop the atoms closer together"}}, {"energy_eV": 30, "distance_Å": {"r²SCAN": 0.622, "LDA": 0.617, "PBE0": 0.622, "ωB97M-V": 0.62, "Hartree–Fock": 0.631, "MP2": 0.622, "CCSD(T)": 0.62, "ZBL": 0.602, "Kr–C": 0.657, "Molière": 0.681}, "formulas'_errors_in_%_of_r²SCAN's_distance": {"ZBL": -3.3, "Kr–C": 5.5, "Molière": 9.4}, "of_the_methods_but_Hartree–Fock": {"spread_in_%_of_r²SCAN's_distance": 0.9, "against_ZBL": "all stop the atoms farther apart"}}, {"energy_eV": 100, "distance_Å": {"r²SCAN": 0.3639, "LDA": 0.3634, "PBE0": 0.364, "ωB97M-V": 0.3641, "Hartree–Fock": 0.3652, "MP2": 0.3641, "CCSD(T)": 0.3639, "ZBL": 0.3689, "Kr–C": 0.3948, "Molière": 0.3915}, "formulas'_errors_in_%_of_r²SCAN's_distance": {"ZBL": 1.3, "Kr–C": 8.5, "Molière": 7.6}, "of_the_methods_but_Hartree–Fock": {"spread_in_%_of_r²SCAN's_distance": 0.2, "against_ZBL": "all stop the atoms closer together"}}, {"energy_eV": 300, "distance_Å": {"r²SCAN": 0.212, "LDA": 0.212, "PBE0": 0.212, "ωB97M-V": 0.2121, "Hartree–Fock": 0.2122, "MP2": 0.212, "CCSD(T)": 0.212, "ZBL": 0.2145, "Kr–C": 0.2253, "Molière": 0.22}, "formulas'_errors_in_%_of_r²SCAN's_distance": {"ZBL": 1.2, "Kr–C": 6.3, "Molière": 3.8}, "of_the_methods_but_Hartree–Fock": {"spread_in_%_of_r²SCAN's_distance": 0.0, "against_ZBL": "all stop the atoms closer together"}}, {"energy_eV": 1000, "distance_Å": {"r²SCAN": 0.1048, "LDA": 0.1048, "PBE0": 0.1048, "ωB97M-V": 0.1048, "Hartree–Fock": 0.1049, "MP2": 0.1048, "CCSD(T)": 0.1048, "ZBL": 0.1035, "Kr–C": 0.1076, "Molière": 0.1041}, "formulas'_errors_in_%_of_r²SCAN's_distance": {"ZBL": -1.3, "Kr–C": 2.7, "Molière": -0.6}, "of_the_methods_but_Hartree–Fock": {"spread_in_%_of_r²SCAN's_distance": 0.0, "against_ZBL": "all stop the atoms farther apart"}}]}, "momentum_transfer_cross_section": {"about": "The classical scattering integral of 1 − cos θ over the impact area, at that energy in the centre-of-mass frame, by our own quadrature. A calculated curve counts only where it's positive, so the pair's attraction is left out. The nuclear stopping is the energy that the moving atom loses to one at rest, integrated over the impact area, and so is that area times half its loss in a head-on collision. It's for the elements' mean masses, and leaves out electronic stopping.", "values": [{"energy_eV": 100, "area_Å²": {"r²SCAN": 0.642, "LDA": 0.636, "PBE0": 0.642, "ωB97M-V": 0.641, "Hartree–Fock": 0.651, "MP2": 0.643, "CCSD(T)": 0.642, "ZBL": 0.611, "Kr–C": 0.715, "Molière": 0.733}, "formulas'_errors_in_%_of_r²SCAN's_area": {"ZBL": -4.8, "Kr–C": 11.4, "Molière": 14.2}, "nuclear_stopping": {"H on Al": {"energy_in_the_laboratory_eV": 104, "eV_Å²": {"r²SCAN": 4.62, "ZBL": 4.4}}, "Al on H": {"energy_in_the_laboratory_eV": 2777, "eV_Å²": {"r²SCAN": 124.0, "ZBL": 118.0}}}}, {"energy_eV": 300, "area_Å²": {"r²SCAN": 0.226, "LDA": 0.225, "PBE0": 0.226, "ωB97M-V": 0.226, "Hartree–Fock": 0.227, "MP2": 0.226, "CCSD(T)": 0.226, "ZBL": 0.229, "Kr–C": 0.258, "Molière": 0.251}, "formulas'_errors_in_%_of_r²SCAN's_area": {"ZBL": 1.7, "Kr–C": 14.5, "Molière": 11.3}, "nuclear_stopping": {"H on Al": {"energy_in_the_laboratory_eV": 311, "eV_Å²": {"r²SCAN": 4.87, "ZBL": 4.95}}, "Al on H": {"energy_in_the_laboratory_eV": 8330, "eV_Å²": {"r²SCAN": 130.0, "ZBL": 133.0}}}}, {"energy_eV": 1000, "area_Å²": {"r²SCAN": 0.0631, "LDA": 0.0631, "PBE0": 0.0631, "ωB97M-V": 0.0631, "Hartree–Fock": 0.0632, "MP2": 0.0631, "CCSD(T)": 0.0631, "ZBL": 0.0627, "Kr–C": 0.0686, "Molière": 0.0651}, "formulas'_errors_in_%_of_r²SCAN's_area": {"ZBL": -0.7, "Kr–C": 8.8, "Molière": 3.2}, "nuclear_stopping": {"H on Al": {"energy_in_the_laboratory_eV": 1037, "eV_Å²": {"r²SCAN": 4.54, "ZBL": 4.51}}, "Al on H": {"energy_in_the_laboratory_eV": 27767, "eV_Å²": {"r²SCAN": 122.0, "ZBL": 121.0}}}}]}, "electronic_states": {"about": "In r²SCAN. The screening is the energy as a share of the bare nuclei's repulsion. The spin is the excess of electrons with one spin over those with the other, or 2S. Where S² is well over S(S + 1), the determinant mixes several spin states, and its spin needn't be the true ground state's. Other methods' spins are given where their lowest configuration's differs. A dipole is positive if the second atom's end is. The next configuration's energy is over the lowest's, and is given only where one that was run lies within 1 eV. It has to differ in its numbers of σ, π, δ or φ electrons, or of doubly filled orbitals.", "values": [{"distance_Å": 0.05, "screening": 0.732, "electrons": "9 σ, 5 π", "spin": 2, "S²": 2.01, "highest_filled_level_eV": -4.92, "dipole_D": -0.03, "next_configuration_eV": 0.28, "starts_tried": 10}, {"distance_Å": 0.07, "screening": 0.661, "electrons": "9 σ, 5 π", "spin": 2, "S²": 2.01, "highest_filled_level_eV": -4.88, "dipole_D": -0.03, "next_configuration_eV": 0.46, "starts_tried": 11}, {"distance_Å": 0.1, "screening": 0.573, "electrons": "9 σ, 5 π", "spin": 2, "S²": 2.01, "highest_filled_level_eV": -4.79, "dipole_D": -0.04, "next_configuration_eV": 0.67, "starts_tried": 11}, {"distance_Å": 0.125, "screening": 0.509, "electrons": "9 σ, 5 π", "spin": 2, "S²": 2.01, "highest_filled_level_eV": -4.72, "dipole_D": -0.06, "next_configuration_eV": 0.77, "starts_tried": 11}, {"distance_Å": 0.15, "screening": 0.452, "electrons": "9 σ, 5 π", "spin": 2, "S²": 2.01, "highest_filled_level_eV": -4.68, "dipole_D": -0.09, "next_configuration_eV": 0.81, "starts_tried": 11}, {"distance_Å": 0.2, "screening": 0.358, "electrons": "9 σ, 5 π", "spin": 2, "S²": 2.01, "highest_filled_level_eV": -4.63, "dipole_D": -0.13, "next_configuration_eV": 0.77, "starts_tried": 11}, {"distance_Å": 0.25, "screening": 0.289, "electrons": "9 σ, 5 π", "spin": 2, "S²": 2.01, "highest_filled_level_eV": -4.61, "dipole_D": -0.14, "next_configuration_eV": 0.7, "starts_tried": 11}, {"distance_Å": 0.3, "screening": 0.239, "electrons": "9 σ, 5 π", "spin": 2, "S²": 2.01, "highest_filled_level_eV": -4.6, "dipole_D": -0.13, "next_configuration_eV": 0.65, "starts_tried": 11}, {"distance_Å": 0.35, "screening": 0.203, "electrons": "9 σ, 5 π", "spin": 2, "S²": 2.01, "highest_filled_level_eV": -4.56, "dipole_D": -0.1, "next_configuration_eV": 0.67, "starts_tried": 11}, {"distance_Å": 0.4, "screening": 0.176, "electrons": "9 σ, 5 π", "spin": 2, "S²": 2.01, "highest_filled_level_eV": -4.49, "dipole_D": -0.08, "next_configuration_eV": 0.77, "starts_tried": 11}, {"distance_Å": 0.45, "screening": 0.155, "electrons": "9 σ, 5 π", "spin": 2, "S²": 2.01, "highest_filled_level_eV": -4.38, "dipole_D": -0.06, "next_configuration_eV": 0.58, "starts_tried": 11}, {"distance_Å": 0.5, "screening": 0.137, "electrons": "9 σ, 5 π", "spin": 2, "S²": 2.01, "highest_filled_level_eV": -4.25, "dipole_D": -0.05, "spin_in_other_methods": {"ωB97M-V": 0, "CCSD(T)": 0}, "next_configuration_eV": 0.34, "starts_tried": 11}, {"distance_Å": 0.6, "screening": 0.106, "electrons": "10 σ, 4 π", "spin": 0, "S²": 0.0, "highest_filled_level_eV": -4.15, "dipole_D": -1.95, "spin_in_other_methods": {"Hartree–Fock": 2}, "next_configuration_eV": 0.12, "starts_tried": 9}, {"distance_Å": 0.7, "screening": 0.0781, "electrons": "10 σ, 4 π", "spin": 0, "S²": 0.0, "highest_filled_level_eV": -4.27, "dipole_D": -2.13, "next_configuration_eV": 0.47, "starts_tried": 7}, {"distance_Å": 0.8, "screening": 0.0535, "electrons": "10 σ, 4 π", "spin": 0, "S²": 0.0, "highest_filled_level_eV": -4.37, "dipole_D": -2.17, "next_configuration_eV": 0.69, "starts_tried": 7}, {"distance_Å": 0.9, "screening": 0.033, "electrons": "10 σ, 4 π", "spin": 0, "S²": 0.0, "highest_filled_level_eV": -4.45, "dipole_D": -2.1, "next_configuration_eV": 0.85, "starts_tried": 7}, {"distance_Å": 1.0, "screening": 0.0166, "electrons": "10 σ, 4 π", "spin": 0, "S²": 0.0, "highest_filled_level_eV": -4.54, "dipole_D": -1.97, "next_configuration_eV": 0.96, "starts_tried": 7}, {"distance_Å": 1.1, "screening": 0.00379, "electrons": "10 σ, 4 π", "spin": 0, "S²": 0.0, "highest_filled_level_eV": -4.62, "dipole_D": -1.77, "starts_tried": 7}, {"distance_Å": 1.2, "screening": -0.00609, "electrons": "10 σ, 4 π", "spin": 0, "S²": 0.0, "highest_filled_level_eV": -4.71, "dipole_D": -1.52, "starts_tried": 7}, {"distance_Å": 1.3, "screening": -0.0135, "electrons": "10 σ, 4 π", "spin": 0, "S²": 0.0, "highest_filled_level_eV": -4.79, "dipole_D": -1.23, "starts_tried": 7}]}, "convergence_with_the_basis": [{"distance_Å": 0.05, "r²SCAN_eV": {"double_zeta": 2741.7, "triple_zeta": 2740.9, "quadruple_zeta": 2740.9}, "triple_over_quadruple_in_%": 0.0}, {"distance_Å": 0.2, "r²SCAN_eV": {"double_zeta": 335.8, "triple_zeta": 335.3, "quadruple_zeta": 335.2}, "triple_over_quadruple_in_%": 0.0}, {"distance_Å": 0.6, "r²SCAN_eV": {"double_zeta": 33.26, "triple_zeta": 33.18, "quadruple_zeta": 33.16}, "triple_over_quadruple_in_%": 0.1}, {"distance_Å": 1.0, "r²SCAN_eV": {"double_zeta": 3.118, "triple_zeta": 3.116, "quadruple_zeta": 3.114}, "triple_over_quadruple_in_%": 0.1}], "against_VASP": {"about": "How close VASP's PAW files can come. These are other runs than those above: r²SCAN without spin and with Fermi smearing of 0.3 eV, for the pair and its atoms, so that both codes treat spin and occupations alike. The values are free energies. VASP had its PBE-made files, a cubic box of 11 Å and the stated cutoff. Its error is against PySCF with all electrons, and includes those of its frozen cores, its overlapping spheres, its cutoff and its box, and that of PySCF's basis. The box's reached 3.5% in tests with Cs, at 3 eV. VASP's error is given as a percentage only where the all-electron repulsion is over 3 eV. A null is a run that didn't converge or finish, as VASP's may not where its spheres overlap far.", "values": [{"distance_Å": 0.25, "all_electrons_eV": 216.0, "VASP_eV": {"H and Al at 400 eV": 124.0, "H_h_GW and Al_sv_GW at 900 eV": null}, "error_in_%": {"H and Al at 400 eV": -42.6}}, {"distance_Å": 0.3, "all_electrons_eV": 148.7, "VASP_eV": {"H and Al at 400 eV": 96.6, "H_h_GW and Al_sv_GW at 900 eV": null}, "error_in_%": {"H and Al at 400 eV": -35.0}}, {"distance_Å": 0.35, "all_electrons_eV": 108.0, "VASP_eV": {"H and Al at 400 eV": 77.32, "H_h_GW and Al_sv_GW at 900 eV": null}, "error_in_%": {"H and Al at 400 eV": -28.4}}, {"distance_Å": 0.4, "all_electrons_eV": 81.84, "VASP_eV": {"H and Al at 400 eV": 62.9, "H_h_GW and Al_sv_GW at 900 eV": null}, "error_in_%": {"H and Al at 400 eV": -23.1}}, {"distance_Å": 0.45, "all_electrons_eV": 63.91, "VASP_eV": {"H and Al at 400 eV": 51.58, "H_h_GW and Al_sv_GW at 900 eV": null}, "error_in_%": {"H and Al at 400 eV": -19.3}}, {"distance_Å": 0.5, "all_electrons_eV": 50.78, "VASP_eV": {"H and Al at 400 eV": 42.37, "H_h_GW and Al_sv_GW at 900 eV": null}, "error_in_%": {"H and Al at 400 eV": -16.6}}, {"distance_Å": 0.6, "all_electrons_eV": 32.43, "VASP_eV": {"H and Al at 400 eV": 28.26, "H_h_GW and Al_sv_GW at 900 eV": 31.97}, "error_in_%": {"H and Al at 400 eV": -12.9, "H_h_GW and Al_sv_GW at 900 eV": -1.4}}, {"distance_Å": 0.7, "all_electrons_eV": 20.2, "VASP_eV": {"H and Al at 400 eV": 18.23, "H_h_GW and Al_sv_GW at 900 eV": 20.93}, "error_in_%": {"H and Al at 400 eV": -9.7, "H_h_GW and Al_sv_GW at 900 eV": 3.6}}, {"distance_Å": 0.8, "all_electrons_eV": 11.86, "VASP_eV": {"H and Al at 400 eV": 11.06, "H_h_GW and Al_sv_GW at 900 eV": 12.15}, "error_in_%": {"H and Al at 400 eV": -6.8, "H_h_GW and Al_sv_GW at 900 eV": 2.4}}, {"distance_Å": 0.9, "all_electrons_eV": 6.237, "VASP_eV": {"H and Al at 400 eV": 5.964, "H_h_GW and Al_sv_GW at 900 eV": 6.341}, "error_in_%": {"H and Al at 400 eV": -4.4, "H_h_GW and Al_sv_GW at 900 eV": 1.7}}, {"distance_Å": 1.0, "all_electrons_eV": 2.487, "VASP_eV": {"H and Al at 400 eV": 2.422, "H_h_GW and Al_sv_GW at 900 eV": 2.541}}, {"distance_Å": 1.1, "all_electrons_eV": 0.022, "VASP_eV": {"H and Al at 400 eV": 0.018, "H_h_GW and Al_sv_GW at 900 eV": 0.057}}, {"distance_Å": 1.2, "all_electrons_eV": -1.568, "VASP_eV": {"H and Al at 400 eV": -1.564, "H_h_GW and Al_sv_GW at 900 eV": -1.543}}, {"distance_Å": 1.3, "all_electrons_eV": -2.564, "VASP_eV": {"H and Al at 400 eV": -2.562, "H_h_GW and Al_sv_GW at 900 eV": -2.546}}]}, "run_times": ["a free atom's levels in PySCF, in r²SCAN and then Hartree–Fock, to choose its frozen core, 2 runs (1 atoms): 2 s each on 16 vCPUs (AMD EPYC).", "all-electron runs of a free atom in PySCF: a search of its configurations in r²SCAN, and then LDA, PBE0, ωB97M-V, Hartree–Fock, MP2 and CCSD(T), 2 runs (1 atoms): 9 to 30 s each on 16 vCPUs (AMD EPYC).", "all-electron runs of the pair at each distance in PySCF: a search of its configurations in r²SCAN, and then LDA, PBE0, ωB97M-V, Hartree–Fock, MP2 and CCSD(T) (2 atoms): 157 s on 16 vCPUs (AMD EPYC).", "a search of the pair's configurations, in all-electron Hartree–Fock in PySCF (2 atoms): 18 s on 16 vCPUs (Intel Xeon).", "all-electron r²SCAN single points without spin in PySCF, of the pair and its atoms (2 atoms): 19 s on 16 vCPUs (Intel Xeon)."]}